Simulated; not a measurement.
{"formula": "Ti6AuIn", "space_group": "Pm-3", "property": "magnetic moments under pressure", "method": {"name": "r²SCAN, from cells of slightly less and more volume with the shape and atoms relaxed, at 0 K", "program": "dft", "known_error": "In our tests of r²SCAN on three strongly magnetic metals, the net moment's fall with pressure was within 12% of the measured one in two of them, but three times too small in YFe₂, and in 29 crystals whose d ln m/d ln V was 1 or more, another meta-GGA found no magnetic order in half, and typically differed by a factor of two in the rest."}, "notes": ["The values leave out spin–orbit coupling."], "caution": "The crystal's structure or ground state is in some doubt; see the notes after the results.", "values": {"log_moment_slope_with_log_volume": 5.72, "hydrostatic_bulk_modulus_GPa": 124}, "structure": {"cell": {"a": 5.16}, "sites": [["Ti", "6f", 0.2437, 0, 0.5], ["Au", "1a", 0, 0, 0], ["In", "1b", 0.5, 0.5, 0.5]], "relaxed_in": "r²SCAN", "starting_structure": "a calculated one from the Open Quantum Materials Database"}, "ground_state": {"method": "r²SCAN", "program": "dft", "energy_above_hull_meV_per_atom": 15, "magnetic_order": "antiferromagnetic"}, "notes_on_the_results": {"notes": ["With 2% less and more volume (steps of 0.02 in ln V), and the shape and atoms relaxed, in the same magnetic order, the pressure changes by +2.59 and −2.38 GPa, which is a bulk modulus of 124 GPa.", "The integral of the spin density's size, which is 0.27 μB per atom, changes by −11.50% when squeezed and by +11.39% when stretched, so d ln m/d ln V is 5.72.", "The remaining notes are on the crystal's structure and ground state.", "DFT often gives a metal weak moments that the real one lacks, so this one's may not be real.", "In its magnetic order, a distortion strains the crystal by up to 0.3%, which is averaged out in the structure that is given."]}, "run_times": {"this_property": ["r²SCAN relaxation in a fixed cell, 6 runs (16 atoms, 320 k-points, spin-polarised): from 71 s to 2.0 min (both of those: 3 steps) on 16 vCPUs (AMD EPYC), summing to 8.7 min."]}}